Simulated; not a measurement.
{"formula": "C12H18N2O4", "space_group": "P-1", "property": "orbital make-up of the electronic states", "method": {"name": "r²SCAN+rVV10, with Löwdin's projections of the states", "program": "our DFT code", "known_error": "In our tests on 61 crystals, our DFT code and VASP agreed within 0.05 eV on a centre and 1 point on a share nine times in ten, but another choice of orbitals often changes a share by 10 to 60% of itself, and typically moves a centre by 0.1 eV, or by 0.3 for an early metal's d and 0.7 for a metal's p."}, "notes": ["Our DFT code projects the states on free atoms' orbitals, made orthogonal by Löwdin's method, and our own script averages over energy, so counts and shares are approximate.", "A shell's centre is the mean energy of the middle 80% of its filled states, over all its element's atoms, and its marks are the means around their 10% and 90% points. Its count includes its share of the bonds, so a formally empty shell has one too.", "Energies are from the valence-band top, and states are counted down to −12 eV. A shell may have gaps between its marks, so its centre is a mean and needn't be a level. Weight in a distant band can pull a mark far out, and the centre too.", "The shares of the highest filled and the lowest empty state are means over any states that are degenerate with them. Those within 0.3 eV can differ, since a flatter band nearby can outweigh that state.", "The rest of the states lies in shells that aren't named, such as most elements' outer s, or in no orbital, as between the atoms.", "The remaining notes are on the crystal's structure and ground state.", "In a crystal of molecules, the gap in r²SCAN+rVV10 was typically 35 to 45% narrower than by G₀W₀ in our tests."], "caution": "Some of these results are doubtful; see the notes after them.", "structure": {"cell": {"a": 8.239, "b": 8.624, "c": 9.117, "alpha": 84.65, "beta": 67.22, "gamma": 79.72}, "sites": [["C", "2i", 0.0348, 0.1844, 0.3157], ["C", "2i", 0.1135, 0.266, 0.6473], ["C", "2i", 0.1469, 0.7577, 0.573], ["C", "2i", 0.1632, 0.2763, 0.261], ["C", "2i", 0.1728, 0.115, 0.8647], ["C", "2i", 0.1791, 0.3972, 0.8397], ["C", "2i", 0.3144, 0.2366, 0.5449], ["C", "2i", 0.3406, 0.2231, 0.1513], ["C", "2i", 0.3415, 0.7416, 0.9995], ["C", "2i", 0.3738, 0.0892, 0.7626], ["C", "2i", 0.3786, 0.3678, 0.7329], ["C", "2i", 0.4701, 0.3131, 0.1063], ["H", "2i", 0.0452, 0.1724, 0.6381], ["H", "2i", 0.0486, 0.3785, 0.6169], ["H", "2i", 0.0645, 0.0634, 0.2777], ["H", "2i", 0.1056, 0.0248, 0.8466], ["H", "2i", 0.1332, 0.3965, 0.3024], ["H", "2i", 0.1121, 0.5086, 0.8095], ["H", "2i", 0.0517, 0.7061, 0.1058], ["H", "2i", 0.1464, 0.1181, 0.991], ["H", "2i", 0.1579, 0.3957, 0.9651], ["H", "2i", 0.3481, 0.1284, 0.4795], ["H", "2i", 0.3524, 0.3347, 0.4608], ["H", "2i", 0.3844, 0.8194, 0.4594], ["H", "2i", 0.3691, 0.1044, 0.107], ["H", "2i", 0.4108, 0.9801, 0.6981], ["H", "2i", 0.4143, 0.4641, 0.646], ["H", "2i", 0.453, 0.0837, 0.8354], ["H", "2i", 0.4412, 0.4307, 0.1525], ["H", "2i", 0.4611, 0.3547, 0.8035], ["O", "2i", 0.1946, 0.6245, 0.5194], ["O", "2i", 0.2317, 0.6545, -0.0026], ["O", "2i", 0.2535, 0.8651, 0.538], ["O", "2i", 0.3016, 0.8625, 0.079], ["N", "2i", 0.0922, 0.2692, 0.8164], ["N", "2i", 0.4195, 0.221, 0.6461]], "relaxed_in": "r²SCAN+rVV10", "starting_structure": "a measured one from the Crystallography Open Database"}, "values": {"filled_shells": {"C 2p": {"electrons_per_atom": 2.8, "centre_eV": -5.11, "lower_mark_eV": -9.2, "upper_mark_eV": -1.8}, "H 1s": {"electrons_per_atom": 0.7, "centre_eV": -5.64, "lower_mark_eV": -10.5, "upper_mark_eV": -2.7}, "O 2p": {"electrons_per_atom": 4.7, "centre_eV": -2.93, "lower_mark_eV": -7.1, "upper_mark_eV": -0.3}, "N 2p": {"electrons_per_atom": 3.5, "centre_eV": -5.83, "lower_mark_eV": -11.3, "upper_mark_eV": -0.8}}, "shares_within_0.3_eV_of_the_valence_band_top_percent": {"O 2p": 63, "C 2p": 19, "N 2p": 12, "H 1s": 3, "the rest": 4}, "shares_within_0.3_eV_of_the_conduction_band_bottom_percent": {"C 2p": 78, "O 2p": 19, "the rest": 3}, "shares_of_the_highest_filled_state_percent": {"O 2p": 78, "C 2p": 10, "N 2p": 8, "H 1s": 2, "the rest": 2}, "shares_of_the_lowest_empty_state_percent": {"C 2p": 77, "O 2p": 18, "H 1s": 1, "the rest": 4}}, "ground_state": {"method": "r²SCAN+rVV10", "program": "our DFT code", "energy_above_hull_meV_per_atom": 182, "magnetic_order": "none"}, "notes_on_the_results": {"notes": ["What a shell has below the lowest energy that is counted, as in the 2s bands of N, O and F, is left out, so its count can be short. That limit may run through a band here, so the marks and centres of H 1s and N 2p may depend on it.", "The remaining notes are on the crystal's structure and ground state.", "Its volume ends 6% smaller than in the measured structure from which it began. The calculation leaves out thermal and zero-point expansion.", "Another structure of this formula, a measured one (COD 2210806) in space group C2/c, made of separate C₆H₉O₂N molecules, lies 21 meV per atom below the crystal."]}, "run_times": {"this_property": ["Our DFT code, r²SCAN+rVV10 single point with density of states (72 atoms, 36 k-points, 392-point k-mesh for the density of states): 4.7 min on 16 vCPUs (Intel Xeon)."]}}